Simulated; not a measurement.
{"formula": "SrMoO4", "space_group": "I4_1/a", "property": "sound speeds, the Debye temperature, and rough estimates of the thermal conductivity", "method": {"name": "Christoffel's equation for sound, starting from the crystal as relaxed in PBEsol", "program": "dft", "run_in": "PBEsol", "by_quantity": ["Debye temperature, longitudinal speed of sound, transverse speed of sound: PBEsol, from the elastic constants"], "in_general": "The elastic constants, from strained cells in the ground state's own method, give the speeds and the Debye temperature. Cahill's model gives the conductivity of a glass, and Slack's formula a rough one for the crystal, with no scattering calculated and the anharmonicity guessed from Poisson's ratio. In our test on 51 measured crystals, with r²SCAN's elastic constants, Slack's was typically off by a factor of 2.6, either way. The ground state's own program gives the stresses. Our own scripts fit the elastic constants to them, and apply the published formulas."}, "values": {"longitudinal_sound_speed_of_a_polycrystal_in_km/s": 4.94, "shear_sound_speed_of_a_polycrystal_in_km/s": 2.65, "Debye_mean_of_the_sound_speeds_in_km/s": 2.94, "highest_sound_speed_in_any_direction_in_km/s": 5.45, "lowest_sound_speed_in_any_direction_in_km/s": 2.14, "acoustic_impedance_of_a_polycrystal_in_MRayl": 23.6, "Debye_temperature_from_the_elastic_constants_in_K": 361, "least_lattice_thermal_conductivity_at_300_K_by_Cahill's_model_in_W/(m_K)": 0.87, "lattice_thermal_conductivity_at_300_K_by_Slack's_formula_in_W/(m_K)": 3.0}, "structure": {"origin_choice": 2, "cell": {"a": 5.382, "c": 11.903}, "sites": [["Sr", "4a", 0, 0.25, 0.125], ["Mo", "4b", 0, 0.25, 0.625], ["O", "16f", 0.1397, 0.0128, 0.7072]], "relaxed_in": "PBEsol", "starting_structure": "a measured one from the Crystallography Open Database"}, "notes_on_the_results": {"notes": ["Sound, from the elastic constants by the DFT code's PBEsol: in a polycrystal 4.94 km/s lengthwise and 2.65 in shear, from a bulk modulus of 71.6 GPa, a shear modulus of 33.5 GPa and a density of 4.77 g/cm³. Its acoustic impedance is 23.6 MRayl.", "The three waves' speeds in km/s are 5.06, 2.94 and 2.65 along a; 4.67, 2.65 and 2.65 along c. Over all directions they range from 2.14 to 5.45.", "Debye temperature: 361 K, from a mean speed of 2.94 km/s, which is over the single crystal's directions and weights the slowest waves most.", "Cahill's model gives 0.87 W/(m K) at 300 K for the conductivity that its lattice would have as a glass, which is roughly the least that it could have.", "Slack's formula gives 3 W/(m K) at 300 K, for 12 atoms in the primitive cell and a Grüneisen parameter of 1.76, which is only guessed from Poisson's ratio, 0.30. No scattering of phonons was calculated."]}, "run_times": {"this_calculation": ["PBEsol relaxation in a fixed cell for the elastic constants, 4 runs (12 atoms, 128 k-points): from 9 s (5 steps) to 10 s (6 steps) on 16 vCPUs, summing to 39 s.", "PBEsol relaxation in a fixed cell for the elastic constants (12 atoms, 128 k-points, 1 step): 3 s on 4 vCPUs (Intel Xeon).", "Together these used 11 vCPU-minutes."]}}